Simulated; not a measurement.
{"material": "amorphous SiO₂/largely crystalline HfO₂ with an oxide layer of 50% Mg and 50% Sc", "family": "dipole layers between amorphous silica and largely crystalline hafnia", "design": {"dopant": "Sc", "codopant": "Mg", "share": 50}, "added_cations_1e14_per_cm2": {"Mg": 3.63, "Sc": 3.63}, "method": "Learned potentials made this structure. NEP89 quenched the two films, and PET-MAD relaxed them, and then, with every mass set to 25 u, melted the middle of the stack at 5000 K, held it at 3200 K for 4.5 ps, cooled it to 1400 K in 9 ps and then to 100 K, and relaxed it. r²SCAN at 500 eV (PAW, Γ point, dipole correction) then relaxed it for up to 12 steps, towards 0.12 eV/Å. Atoms tagged 0 stayed where the potentials put them, and those tagged 2 moved as one body. The undoped stacks' and crystalline oxides' values were calculated beforehand in the DFT code, with the same PAW files. A threshold shift is the vacuum step of a blank, which is the same stack with a layer of HfO₂, less this stack's.", "check_against_measurements": "This method missed its check: for six elements, differences between mean shifts were 0.32 V off, where 0.25 was allowed and predicting no change gives 0.44. That supports a large change's direction, and not its size. The other quantities are unchecked. Measured with Sc alone, in other stacks: −0.05 V for a whole film of its oxide, with fixed charge taken out (Adachi et al., ECS Transactions 11(4), 157, 2007).", "limits": "There is no silicon channel, gate metal or fixed charge, and the layer was put at the interface by hand. The potentials have no explicit long-range electrostatics. PET-MAD's energies favour large dipoles more than r²SCAN's do, so it probably exaggerates differences between layers. The slab's free faces can set its gap. The melt's height is fixed by an assumed volume for each oxide, which the added thickness mostly repeats.", "note": "This is one small glass. Its step scatters from glass to glass by 0.6 to 1.2 V, depending on the layer, so only the mean of many is a prediction. A state's shares are as the DFT code divides it among the atoms, and another division would give other shares.", "zero_of_the_shifts": "The blank only adds HfO₂ to HfO₂, which should shift nothing, yet its vacuum step lies 0.26 ± 0.05 V from that of the stack with no layer, for an unknown cause. So the zero of these shifts is unsure by about that much, and those from the blank were mostly more negative than the measured ones.", "threshold_shift_of_all_cells_V": {"mean": -0.277, "standard_error": 0.072, "cells": 128, "mean_from_the_stack_with_no_layer": -0.012}, "r2SCAN": {"vacuum_step_hafnia_less_silica_eV": -0.826, "slab_gap_eV": 3.788, "highest_filled_state_shares": {"Si": 0.0, "O": 0.94, "Hf": 0.03, "Mg": 0.03, "Sc": 0.0}, "lowest_empty_state_shares": {"Si": 0.03, "O": 0.3, "Hf": 0.03, "Mg": 0.02, "Sc": 0.61}, "threshold_shift_V": -1.479, "largest_force_left_eV_per_angstrom": 0.642, "dopants": {"Mg": {"effective_coordination_number": 4.3, "oxygen_bond_angstrom": 2.041, "share_of_its_oxygens_on_Si": 0.59, "share_of_its_oxygens_on_Hf": 0.53}, "Sc": {"effective_coordination_number": 4.71, "oxygen_bond_angstrom": 2.051, "share_of_its_oxygens_on_Si": 0.2, "share_of_its_oxygens_on_Hf": 0.8}}, "Si_O_Si_bridges": 42, "oxygens_on_one_Si": 13, "O_O_bonds": 0}, "structure_from_the_learned_potentials": {"cell_angstrom": [10.5, 10.5, 28.0], "elements": "Si O Si Si Si O O Si O O Si O O O O O Si O Si O O O O Si O Si Si O O O O Si O O O Si Si Si O O O Si Si Si Si O Si O O O O O O Si O O Si O O O O O O O O O Si O O Si O O Hf Hf O O O O Hf O Hf O O O O O O O Hf O O O O Hf Hf O O O Hf Hf O O Hf Hf O O O Hf O O O O O O O Hf Hf O Hf O O O O O O O O Hf O Hf O Hf Hf O O Hf O Hf O Hf O Hf Hf O Mg O O Sc Mg O O Mg O O Mg O Sc Sc Sc O O O", "tags": "000101000001100001110101011000110100001110110110101011000011010011101011212221211122111211212222122122212211221122212211112211121211211221221111111111111111111111", "positions_angstrom": [[4.517, 4.554, 6.0], [3.075, 4.313, 6.694], [4.161, 9.939, 6.018], [6.224, 6.952, 10.765], [8.043, 7.101, 6.083], [4.226, 0.608, 10.035], [4.951, 3.144, 5.344], [3.866, 0.668, 8.498], [1.1, 3.578, 8.361], [8.564, 9.489, 8.449], [5.426, 1.963, 6.361], [7.783, 1.222, 12.156], [0.659, 2.932, 12.852], [9.339, 2.092, 8.089], [1.422, 2.11, 6.253], [8.844, 5.83, 5.487], [1.598, 0.598, 6.834], [5.65, 6.13, 9.465], [3.417, 0.248, 11.374], [6.992, 8.213, 10.125], [9.036, 8.365, 6.145], [2.605, 1.552, 11.869], [6.899, 2.22, 6.927], [7.468, 2.435, 13.176], [2.257, 0.732, 8.312], [10.287, 7.025, 13.577], [8.564, 8.604, 9.842], [7.51, 6.721, 7.581], [4.508, 1.939, 7.715], [8.569, 0.456, 6.192], [0.362, 8.182, 12.57], [1.885, 8.662, 12.549], [5.689, 4.797, 7.107], [6.392, 3.487, 16.347], [2.621, 10.382, 5.798], [6.006, 6.187, 7.88], [9.541, 4.578, 6.202], [8.461, 1.982, 6.708], [8.453, 2.266, 14.509], [2.551, 4.772, 11.817], [9.45, 7.291, 9.851], [9.264, 9.726, 6.982], [3.461, 9.677, 15.001], [2.407, 5.744, 13.097], [1.624, 3.633, 6.808], [2.32, 9.528, 11.252], [8.229, 10.172, 12.465], [5.227, 0.574, 5.546], [7.111, 5.848, 11.556], [0.638, 4.596, 5.943], [2.22, 9.702, 13.838], [5.017, 7.252, 7.159], [2.724, 7.301, 12.69], [5.375, 8.904, 12.847], [9.304, 4.631, 7.836], [4.519, 5.859, 5.01], [5.155, 7.275, 5.532], [0.322, 10.137, 7.027], [5.207, 7.614, 11.871], [4.57, 10.211, 12.363], [6.736, 7.377, 5.148], [0.774, 5.685, 13.481], [4.384, 8.617, 5.111], [4.37, 9.854, 7.657], [8.987, 6.454, 12.762], [10.028, 3.843, 10.289], [7.701, 5.439, 13.232], [8.979, 3.137, 5.686], [3.268, 5.478, 14.419], [10.008, 3.449, 8.721], [4.032, 0.674, 15.015], [7.968, 3.876, 12.598], [3.743, 2.876, 21.47], [2.08, 5.954, 18.994], [8.986, 1.465, 20.985], [3.745, 1.503, 22.945], [1.996, 3.994, 21.168], [3.946, 2.754, 19.465], [0.244, 2.879, 21.466], [6.74, 2.662, 19.266], [5.316, 3.78, 18.305], [10.217, 7.592, 15.042], [5.492, 1.465, 20.984], [3.741, 6.763, 22.915], [4.755, 5.455, 16.729], [8.778, 4.728, 17.345], [5.513, 9.356, 18.037], [1.998, 9.25, 21.156], [5.328, 6.94, 18.508], [2.811, 9.192, 16.391], [7.244, 4.324, 22.989], [3.538, 0.22, 19.15], [3.74, 4.321, 22.99], [0.246, 8.134, 21.436], [5.492, 5.472, 22.554], [8.992, 3.991, 21.174], [0.999, 0.259, 18.475], [3.749, 9.56, 22.974], [8.996, 0.209, 22.562], [9.269, 0.592, 15.514], [5.491, 3.991, 21.178], [0.246, 4.324, 22.983], [7.246, 8.13, 21.44], [5.821, 1.622, 15.612], [0.243, 6.763, 22.908], [5.489, 6.718, 20.962], [2.068, 3.908, 17.972], [7.441, 8.962, 17.503], [5.501, 9.248, 21.159], [1.996, 6.723, 20.958], [1.86, 6.619, 17.139], [0.093, 5.339, 19.081], [7.241, 1.506, 22.946], [0.248, 9.561, 22.974], [0.245, 1.505, 22.935], [9.538, 0.823, 18.788], [3.748, 8.131, 21.438], [7.241, 6.764, 22.917], [7.18, 5.327, 16.25], [3.568, 7.835, 19.275], [4.939, 1.786, 17.413], [9.387, 1.988, 17.227], [8.988, 6.72, 20.959], [7.25, 9.56, 22.98], [6.683, 5.353, 18.502], [0.805, 8.093, 19.025], [7.63, 0.06, 18.867], [1.995, 5.472, 22.547], [6.454, 5.887, 14.188], [7.241, 2.877, 21.471], [0.193, 2.53, 19.37], [5.577, 0.719, 19.001], [8.993, 5.471, 22.549], [9.474, 9.772, 17.079], [7.167, 7.787, 19.298], [5.498, 0.209, 22.563], [1.999, 1.467, 20.983], [10.13, 3.558, 14.413], [8.996, 9.248, 21.157], [1.999, 0.209, 22.56], [0.728, 4.214, 15.853], [10.478, 3.806, 17.724], [2.431, 9.282, 18.402], [6.348, 7.337, 16.619], [1.736, 1.33, 13.667], [4.05, 5.366, 19.091], [8.875, 9.624, 11.099], [8.595, 6.071, 18.987], [4.842, 6.598, 15.072], [5.978, 2.358, 13.735], [6.924, 9.29, 12.97], [9.07, 5.678, 10.752], [7.179, 0.2, 15.97], [4.621, 8.59, 14.348], [2.632, 4.992, 16.243], [8.801, 7.304, 17.454], [2.235, 1.9, 18.948], [1.506, 3.289, 11.199], [0.098, 7.793, 16.97], [0.435, 1.604, 15.058], [9.213, 10.169, 13.739], [8.608, 4.991, 14.693]]}, "structure_after_r2SCAN": {"cell_angstrom": [10.5, 10.5, 28.0], "elements": "Si O Si Si Si O O Si O O Si O O O O O Si O Si O O O O Si O Si Si O O O O Si O O O Si Si Si O O O Si Si Si Si O Si O O O O O O Si O O Si O O O O O O O O O Si O O Si O O Hf Hf O O O O Hf O Hf O O O O O O O Hf O O O O Hf Hf O O O Hf Hf O O Hf Hf O O O Hf O O O O O O O Hf Hf O Hf O O O O O O O O Hf O Hf O Hf Hf O O Hf O Hf O Hf O Hf Hf O Mg O O Sc Mg O O Mg O O Mg O Sc Sc Sc O O O", "tags": "000101000001100001110101011000110100001110110110101011000011010011101011212221211122111211212222122122212211221122212211112211121211211221221111111111111111111111", "positions_angstrom": [[4.517, 4.554, 6.0], [3.075, 4.313, 6.694], [4.161, 9.939, 6.018], [6.311, 6.894, 10.744], [8.043, 7.101, 6.083], [4.188, 0.612, 10.046], [4.951, 3.144, 5.344], [3.866, 0.668, 8.498], [1.1, 3.578, 8.361], [8.564, 9.489, 8.449], [5.426, 1.963, 6.361], [7.861, 1.124, 12.075], [0.382, 2.621, 12.666], [9.339, 2.092, 8.089], [1.422, 2.11, 6.253], [8.844, 5.83, 5.487], [1.598, 0.598, 6.834], [5.662, 6.116, 9.456], [3.438, 0.076, 11.378], [7.081, 8.154, 10.104], [9.036, 8.365, 6.145], [2.362, 1.185, 11.851], [6.899, 2.22, 6.927], [7.477, 2.297, 13.121], [2.257, 0.732, 8.312], [10.435, 6.794, 13.483], [8.639, 8.541, 9.788], [7.51, 6.721, 7.581], [4.508, 1.939, 7.715], [8.569, 0.456, 6.192], [0.539, 7.925, 12.454], [2.088, 8.339, 12.455], [5.689, 4.797, 7.107], [6.254, 3.379, 16.284], [2.621, 10.382, 5.798], [6.006, 6.187, 7.88], [9.541, 4.578, 6.202], [8.461, 1.982, 6.708], [8.408, 2.085, 14.498], [2.599, 4.394, 11.77], [9.526, 7.236, 9.741], [9.264, 9.726, 6.982], [3.54, 9.452, 14.946], [2.516, 5.421, 13.004], [1.624, 3.633, 6.808], [2.548, 9.206, 11.168], [8.378, 10.112, 12.381], [5.227, 0.574, 5.546], [7.209, 5.769, 11.478], [0.638, 4.596, 5.943], [2.336, 9.407, 13.742], [5.017, 7.252, 7.159], [2.877, 6.952, 12.549], [5.525, 8.867, 12.825], [9.304, 4.631, 7.836], [4.519, 5.859, 5.01], [5.155, 7.275, 5.532], [0.322, 10.137, 7.027], [5.341, 7.579, 11.857], [4.69, 10.156, 12.323], [6.736, 7.377, 5.148], [0.88, 5.427, 13.392], [4.384, 8.617, 5.111], [4.37, 9.854, 7.657], [9.1, 6.282, 12.69], [10.026, 3.8, 10.279], [7.789, 5.274, 13.144], [8.979, 3.137, 5.686], [3.392, 5.19, 14.311], [10.008, 3.449, 8.721], [4.209, 0.389, 15.09], [7.94, 3.727, 12.519], [3.921, 2.408, 21.374], [2.291, 5.428, 18.934], [9.164, 0.997, 20.888], [3.923, 1.036, 22.848], [2.174, 3.526, 21.072], [4.117, 2.249, 19.362], [0.422, 2.411, 21.369], [7.044, 2.308, 19.271], [5.613, 3.315, 18.372], [10.37, 7.393, 14.933], [5.669, 0.997, 20.888], [3.919, 6.295, 22.819], [4.542, 5.674, 16.699], [8.898, 4.226, 17.221], [5.648, 8.835, 17.99], [2.176, 8.782, 21.06], [5.372, 6.559, 18.304], [2.872, 8.861, 16.286], [7.421, 3.856, 22.892], [3.643, -0.268, 18.976], [3.918, 3.853, 22.894], [0.424, 7.666, 21.34], [5.669, 5.004, 22.458], [9.17, 3.523, 21.077], [1.115, -0.151, 18.336], [3.927, 9.092, 22.878], [9.174, -0.259, 22.466], [9.284, 0.342, 15.524], [5.669, 3.524, 21.082], [0.423, 3.856, 22.887], [7.424, 7.662, 21.344], [5.937, 1.407, 15.519], [0.42, 6.296, 22.812], [5.667, 6.251, 20.866], [2.226, 3.528, 17.872], [7.614, 8.493, 17.464], [5.678, 8.78, 21.063], [2.174, 6.255, 20.862], [1.909, 6.334, 17.181], [0.24, 4.898, 18.981], [7.418, 1.038, 22.849], [0.426, 9.093, 22.878], [0.423, 1.037, 22.839], [9.667, 0.391, 18.756], [3.925, 7.663, 21.342], [7.418, 6.296, 22.82], [7.39, 5.1, 16.162], [3.651, 7.377, 19.185], [5.316, 1.361, 17.42], [9.473, 1.559, 17.196], [9.165, 6.252, 20.862], [7.428, 9.092, 22.883], [6.805, 5.037, 18.302], [0.765, 7.776, 19.025], [7.745, -0.346, 18.775], [2.173, 5.004, 22.45], [6.552, 5.676, 14.109], [7.419, 2.409, 21.375], [0.365, 2.094, 19.273], [5.684, 0.172, 18.942], [9.171, 5.003, 22.453], [9.548, 9.364, 16.95], [7.425, 7.37, 19.192], [5.676, -0.259, 22.467], [2.177, 0.999, 20.886], [10.199, 3.315, 14.374], [9.174, 8.781, 21.061], [2.177, -0.258, 22.464], [0.837, 3.989, 15.783], [10.635, 3.398, 17.633], [2.466, 8.794, 18.31], [6.595, 7.037, 16.42], [0.978, 0.732, 13.289], [4.256, 4.871, 19.061], [9.02, 9.547, 11.028], [8.749, 5.619, 18.905], [4.946, 6.436, 14.942], [5.98, 2.162, 13.638], [7.096, 9.239, 12.974], [9.167, 5.643, 10.69], [7.278, -0.057, 15.798], [4.751, 8.438, 14.265], [2.727, 4.805, 16.132], [8.921, 6.763, 17.269], [2.385, 1.43, 18.847], [1.458, 2.992, 11.168], [0.184, 7.414, 16.891], [0.403, 1.413, 14.972], [9.572, 10.202, 13.501], [8.736, 4.801, 14.592]]}, "run_times": ["melt and quench of 2 cells with the learned potential PET-MAD, 64 runs (162 atoms): 2,001 to 4,975 s each on 4 vCPUs (AMD EPYC, Intel Xeon).", "r²SCAN relaxation, 128 runs (162 atoms): 108 to 693 s each on 16 vCPUs (AMD EPYC, Intel Xeon).", "HSE06 single point, 4 runs (162 atoms): 415 to 692 s each on 16 vCPUs (AMD EPYC)."]}